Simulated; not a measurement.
{"formula": "Mg2FeRh4Sn", "space_group": "P4/mmm", "property": "Bader charges", "method": {"name": "r²SCAN, with Bader's analysis of the density", "program": "our DFT code", "known_error": "In our tests on over 100 crystals, our DFT code's and VASP's mean charges of an element differed by 0.01 e in the median, and by about 0.3 e at most, in perchlorates, where our DFT code's match a calculation with all the electrons."}, "notes": ["A Bader charge is not an oxidation state: in a salt it's usually smaller, and in an alloy it also counts how the atoms share the space.", "Our own script averages the atoms' charges, and gives any maximum of the density on a bond between two like atoms of a non-metal or metalloid to those atoms.", "Electrons between the atoms, as in an electride, count as an atom's unless the density has a maximum there.", "The values leave out spin–orbit coupling.", "The remaining notes are on the crystal's structure and ground state.", "r²SCAN puts the magnetic metals Cr, Fe and Co too low in energy beside many of their compounds, so one that has been made can seem unstable, most of all where that element is among its competing phases.", "r²SCAN can give a metal moments that are too large, or that the real one lacks, and can choose the wrong order."], "values": {"mean_charges_e": {"Mg": 1.6, "Fe": 0.64, "Rh": -1.09, "Sn": 0.52}, "mean_basin_volumes_Å3": {"Mg": 5.0, "Fe": 11.4, "Rh": 20.0, "Sn": 16.2}}, "structure": {"cell": {"a": 4.359, "c": 6.186}, "sites": [["Mg", "1a", 0, 0, 0], ["Mg", "1d", 0.5, 0.5, 0.5], ["Fe", "1b", 0, 0, 0.5], ["Rh", "4i", 0, 0.5, 0.2581], ["Sn", "1c", 0.5, 0.5, 0]], "relaxed_in": "r²SCAN", "starting_structure": "a calculated one from the Open Quantum Materials Database"}, "ground_state": {"method": "r²SCAN", "program": "our DFT code", "energy_above_hull_meV_per_atom": 24, "magnetic_order": "ferromagnetic"}, "run_times": {"this_property": ["Our DFT code, r²SCAN single point with Bader charges (8 atoms, 720 k-points, spin-polarised): 63 s on 4 vCPUs (AMD EPYC)."]}}